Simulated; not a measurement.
{"formula": "ScZr4Se8", "space_group": "R-3m", "property": "electric field gradients and quadrupole couplings", "method": {"name": "r²SCAN", "program": "dft", "known_error": "In our tests on 74 crystals, 83 quadrupole couplings of various elements lay typically 10% from the measured ones, and within 25% four times in five, though small ones can be far off."}, "notes": ["The gradients are for atoms at rest. Vzz is the tensor's principal value of largest size. A coupling is the size of eQVzz/h, for the isotope's tabulated quadrupole moment Q (Stone, IAEA, INDC(NDS)-0833, 2021). A site's number counts its element's sites in the structure's order."], "values": {"sites": {"Sc": {"Vzz_1e21_V_per_m2": 0.73, "asymmetry": 0.0, "Vzz_axis": "along c", "isotope": "45Sc", "quadrupole_coupling_size_MHz": 3.9, "highest_NQR_line_MHz": 0.835}, "Zr1": {"Vzz_1e21_V_per_m2": -2.99, "asymmetry": 0.0, "isotope": "91Zr", "quadrupole_coupling_size_MHz": 12.7, "highest_NQR_line_MHz": 3.82}, "Zr2": {"Vzz_1e21_V_per_m2": -3.16, "asymmetry": 0.04, "isotope": "91Zr", "quadrupole_coupling_size_MHz": 13.4, "highest_NQR_line_MHz": 4.03}, "Se1": {"Vzz_1e21_V_per_m2": 0.25, "asymmetry": 0.0}, "Se2": {"Vzz_1e21_V_per_m2": 1.56, "asymmetry": 0.48}}}, "structure": {"cell": {"a": 7.531, "c": 19.188}, "sites": [["Sc", "3a", 0, 0, 0], ["Zr", "3b", 0, 0, 0.5], ["Zr", "9d", 0.5, 0, 0.5], ["Se", "6c", 0, 0, 0.2485], ["Se", "18h", 0.1648, 0.8352, 0.5856]], "relaxed_in": "r²SCAN", "starting_structure": "a calculated one from the Alexandria database"}, "ground_state": {"method": "r²SCAN", "program": "dft", "energy_above_hull_meV_per_atom": 2, "magnetic_order": "none"}, "notes_on_the_results": {"notes": ["At Zr1, Zr2, Se1 and Se2, a coarser mesh of k-points may change the gradient by up to a quarter, or by 0.04 × 10²¹ V/m² where it is small."]}, "run_times": {"this_property": ["r²SCAN single point with electric field gradients, 2 runs (13 atoms): 9 s (7×7×7 k-mesh) and 15 s (9×9×9 k-mesh) on 16 vCPUs (AMD EPYC)."]}}